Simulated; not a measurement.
{"formula": "AgSb2F11", "space_group": "I4/mcm", "property": "effective masses", "method": {"name": "r²SCAN without spin–orbit coupling or phonons, as the bare bands' conductivity masses, averaged over each edge's carriers at 300 K", "program": "The DFT code and BoltzTraP2 26.3.1", "known_error": "We have no test on bands as narrow as its holes', whose masses depend strongly on the functional, and whose real carriers often hop as small polarons, while in our tests the electrons' masses of 12 semiconductors were 8% off HSE06's."}, "notes": ["A carrier's mass is the harmonic mean over directions.", "The distance to the next band is the least at one k-point, among the states within 0.1 eV of the edge.", "A density-of-states mass gives the effective density of states at 300 K, and can lie under the conductivity mass where a band isn't parabolic.", "Spin–orbit coupling on its heavy atoms can change the masses markedly.", "Coordinates of k are in the reciprocal axes of the conventional cell.", "The remaining notes are on the crystal's structure and ground state.", "r²SCAN puts Cu's and Ag's filled d levels too high, so such a compound's gap is typically 1 to 2 eV too narrow, and can close.", "With spin–orbit coupling a gap in r²SCAN is usually too narrow, so it needn't be nearer the real one than the gap without."], "values": {"electron_mass_mₑ": 0.6, "electron_masses_by_direction_mₑ": {"in the ab plane": 0.59, "along c": 0.61}, "electron_density_of_states_mass_mₑ": 0.59, "effective_density_of_conduction_states_at_300_K_per_cm3": 1.1e+19, "conduction_bottom_at": "Γ", "distance_to_the_next_conduction_band_eV": 1.52, "hole_mass_mₑ": 13, "hole_masses_by_direction_mₑ": {"in the ab plane": 17, "along c": 9.6}, "hole_density_of_states_mass_mₑ": 10, "effective_density_of_valence_states_at_300_K_per_cm3": 8.2e+20, "valence_top_at": "zone-boundary point k = (0, 0, 1)", "distance_to_the_next_valence_band_eV": 0.0}, "structure": {"cell": {"a": 9.122, "c": 10.527}, "sites": [["Ag", "4a", 0, 0, 0.25], ["Sb", "8h", 0.1594, 0.6594, 0], ["F", "4d", 0, 0.5, 0], ["F", "8h", 0.3032, 0.8032, 0], ["F", "32m", 0.0519, 0.2428, 0.3728]], "relaxed_in": "r²SCAN", "starting_structure": "a calculated one from the Alexandria database"}, "ground_state": {"method": "r²SCAN", "program": "dft", "energy_above_hull_meV_per_atom": 18, "magnetic_order": "none"}, "run_times": {"this_property": ["r²SCAN single point with band energies, 5 runs (28 atoms, 3×3×3 k-mesh): from 8 s (bands at 18 k-points) to 39 s (bands at 320 k-points) on 16 vCPUs (AMD EPYC), summing to 1.9 min.", "BoltzTraP2, band interpolation and Boltzmann transport (28 atoms, 11 bands, 144 irreducible k-points): 4 s on 4 vCPUs (AMD EPYC).", "Together these used 31 vCPU-minutes."]}}